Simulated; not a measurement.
{"formula": "La2IrPdCu", "space_group": "P4/nmm", "property": "orbital make-up of the electronic states", "method": {"name": "r²SCAN, with Löwdin's projections of the states", "program": "our DFT code", "known_error": "In our tests on 61 crystals, our DFT code and VASP agreed within 0.05 eV on a centre and 1 point on a share nine times in ten, but another choice of orbitals often changes a share by 10 to 60% of itself, and typically moves a centre by 0.1 eV, or by 0.3 for an early metal's d and 0.7 for a metal's p."}, "notes": ["Our DFT code projects the states on free atoms' orbitals, made orthogonal by Löwdin's method, and our own script averages over energy, so counts and shares are approximate.", "A shell's centre is the mean energy of the middle 80% of its filled states, over all its element's atoms, and its marks are the means around their 10% and 90% points. Its count includes its share of the bonds, so a formally empty shell has one too.", "Energies are from the Fermi level, and states are counted down to −12 eV, or −17 for La 5d. A shell may have gaps between its marks, so its centre is a mean and needn't be a level. Weight in a distant band can pull a mark far out, and the centre too.", "Densities of states are of both spins, and are converged to about 5%, except beside narrow peaks and in dips. Those at the Fermi level are averaged over about 0.1 eV, so beside a steep edge they take in its tail.", "The rest of the states lies in shells that aren't named, such as most elements' outer s, or in no orbital, as between the atoms. Most metals' empty p shells aren't projected on, so their neighbours' counts and shares take in part of that weight.", "The d shell of La is wide enough to take in part of the neighbours' states, so its weight in the filled states and at the Fermi level can be too high.", "The f shell of La is empty in the free atom, so its count is mixed in from other states, and its weight in the filled states and at the Fermi level depends much on the projection.", "These states are calculated without spin–orbit coupling, which would split Ir 5d."], "values": {"filled_shells": {"La 5d": {"electrons_per_atom": 2.1, "centre_eV": -2.4, "lower_mark_eV": -4.0, "upper_mark_eV": -0.4}, "La 4f": {"electrons_per_atom": 0.2, "centre_eV": -1.93, "lower_mark_eV": -3.3, "upper_mark_eV": -0.5}, "Ir 5d": {"electrons_per_atom": 8.1, "centre_eV": -2.19, "lower_mark_eV": -3.0, "upper_mark_eV": -1.5}, "Pd 4d": {"electrons_per_atom": 9.3, "centre_eV": -3.09, "lower_mark_eV": -4.1, "upper_mark_eV": -1.8}, "Cu 3d": {"electrons_per_atom": 9.8, "centre_eV": -2.59, "lower_mark_eV": -3.8, "upper_mark_eV": -1.7}}, "states_at_the_fermi_level_per_eV_per_atom": 0.35, "mean_states_per_eV_per_atom_in_ranges_from_the_fermi_level": {"−1.5 to 0 eV": 0.51, "−0.3 to 0 eV": 0.47, "0 to 0.3 eV": 0.33, "0 to 1.5 eV": 0.61}, "shares_at_the_fermi_level_percent": {"La 5d": 44, "Pd 4d": 6, "Ir 5d": 6, "La 4f": 5, "Cu 3d": 4, "the rest": 34}, "states_at_the_fermi_level_per_eV_per_atom_of_its_element": {"La 5d": 0.39, "La 4f": 0.043, "Ir 5d": 0.1, "Pd 4d": 0.11, "Cu 3d": 0.075}}, "structure": {"origin_choice": 2, "cell": {"a": 4.167, "c": 13.375}, "sites": [["La", "2c", 0.25, 0.25, 0.1794], ["La", "2c", 0.25, 0.25, 0.6108], ["Ir", "2c", 0.25, 0.25, 0.385], ["Pd", "2c", 0.25, 0.25, 0.881], ["Cu", "2a", 0.75, 0.25, 0]], "relaxed_in": "r²SCAN", "starting_structure": "a calculated one from the Alexandria database"}, "ground_state": {"method": "r²SCAN", "program": "our DFT code", "energy_above_hull_meV_per_atom": 88, "magnetic_order": "none"}, "notes_on_the_results": {"notes": ["Within 1.5 eV of the Fermi level the density of states, per eV and atom and averaged over about 0.1 eV, is highest (1.18) at −1.45 eV. Within 1.5 eV of the Fermi level it is lowest (0.061) at −1.00 eV."]}, "run_times": {"this_property": ["Our DFT code, r²SCAN single point with density of states (10 atoms, 243 k-points, 1,280-point k-mesh for the density of states): 27 s on 16 vCPUs (Intel Xeon)."]}}